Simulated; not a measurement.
{"formula": "VWPt6", "space_group": "P-6m2", "property": "magnetic ground state among collinear orders", "method": {"name": "r²SCAN", "program": "dft", "known_error": "On metals of V to Ni other than oxides and halides in our tests, it told rightly whether a magnet has a net moment or is an antiferromagnet in 82 of 96, made strong magnets' net moments 14% too large on average, and gave moments to 13 of 22 that have no magnetic order. Its competing phases and elements may have used any of our builds. Put on one zero, their energies agreed within 0.13 meV per atom in nine of ten, but about one magnetic run in fifty ended in another state."}, "notes": ["The moments are spins alone, and a site's is that within a sphere whose radius is about 0.4 of its atom's shortest bond.", "A label such as Pt2 counts that element's sites, in the structure's order.", "The values with spin–orbit coupling rest on a further run, with no atom moved and the spins started along c. All the others leave it out.", "Plain r²SCAN's moments in the antiferromagnetic metals that we tested were about right where the measured ones are large, but 1 to 2 μB too high where those are about 2 μB or less. Plain r²SCAN also gives moments, small or large, to many metals that have no magnetic order."], "caution": "Some of these results are doubtful; see the notes after them.", "values": {"magnetic_order": "antiferromagnetic", "kind_of_order_is_decided_in_this_method": true, "net_moment_μB_per_formula_unit": 0.0, "site_moments_μB": {"V": [1.52, -1.52], "W": [0.13, -0.13, 0.0], "Pt2": [0.03, -0.03, 0.0]}, "with_spin_orbit": {"sizes_of_spin_moments_μB": {"V": 1.49}}, "without_it_on_the_same_k_points": {"sizes_of_spin_moments_μB": {"V": 1.51}}, "list_of_orders": [{"order": "the ground state's order (spins opposed in half of the V–V pairs at 4.57 Å and none at 5.51 Å)", "energy_meV_per_magnetic_atom": -6.2}, {"order": "spins opposed in all of the V–V pairs at 4.57 Å and none at 5.51 Å", "energy_meV_per_magnetic_atom": -0.1}, {"order": "parallel spins", "energy_meV_per_magnetic_atom": 0}, {"order": "spins opposed in all of the V–V pairs at 4.57 Å and 1/3 at 5.51 Å", "energy_meV_per_magnetic_atom": 17.4}]}, "structure": {"cell": {"a": 5.513, "c": 4.574}, "sites": [["V", "1a", 0, 0, 0], ["W", "1d", "1/3", "2/3", 0.5], ["Pt", "3j", 0.4959, 0.5041, 0], ["Pt", "3k", 0.8363, 0.1637, 0.5]], "relaxed_in": "r²SCAN", "starting_structure": "a calculated one from the Open Quantum Materials Database"}, "ground_state": {"method": "r²SCAN", "program": "dft", "energy_above_hull_meV_per_atom": 35}, "notes_on_the_results": {"notes": ["By their coarse meshes of k-points, the list's energies can be several meV off.", "Spins are opposed in half of the V–V pairs at 4.57 Å and in none at 5.51 Å. The spins form (001) layers 4.6 Å apart, two up and two down.", "This is the lowest state found from seven collinear starts. The list's distances and energies, per V, are from rougher runs with fewer k-points, on the structure relaxed from parallel spins. With the two compared states relaxed and with the full k-points, this state lies 5.5 meV per V below parallel spins. The list leaves out further states, from +62 up."]}}